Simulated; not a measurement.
{"material": "amorphous Al₀.₉Sn₀.₁O₁.₅₅ on GaN", "family": "amorphous insulators on GaN and silicon carbide", "design": {"channel": "GaN", "host": "Al", "guest": "Sn", "share": 0.1, "nitrogen": 0}, "what": "one cell of amorphous Al₀.₉Sn₀.₁O₁.₅₅", "formula": "Al44Sn5O76", "method": "Quenched from the melt with the learned potential PET-MAD, which also gave the vibrations, and relaxed with its cell in r²SCAN (our DFT code). The gap with vibrations is from one snapshot, so its difference from the gap at rest is noisy. A gap is at Γ. It passes over one filled level for every 20 anions, and up to as many empty ones that are spread over fewer than ten atoms. Our DFT code is version 0.2.0, and VASP is version 6.6.1, in our patched build r10. PET-MAD gives forces in two ways, as the gradient of its energy and by a quicker direct prediction, which needn't agree with it. This cell was quenched with the gradient, and the glasses in the method's own check against measurements with the direct forces. The optical permittivity is from r²SCAN in VASP.", "check_against_measurements": {"summary": "Barriers for holes were compared with 18 photoemission values from three groups, mostly of simple oxides on GaN. A change of insulator within one group's values was 0.63 eV off, against 1.03 eV for predicting no change, but among the metal oxides alone it was hardly better than predicting no change. Barriers for electrons failed the same check (1.6 eV off, no better than no change), and oxynitrides, the interface's own dipole and the other properties are unchecked.", "properties": {"barrier for holes": {"bar": "missed, with an error in a change of 0.63 eV, where 0.5 was allowed and predicting no change gives 1.03", "least_change_taken_as_resolved": "0.65 eV"}}, "failed": {"barrier for electrons": "an error in a change of 1.63 eV, against a bar of 0.50 and 1.60 for predicting no change"}}, "known_limit": "Against 12 measured cases on GaN and SiC, ten of this method's conduction edges were within about 0.8 eV, as often high as low. MgO's was about 3 eV too low, and that of an oxide of Al and Ti 1.5 eV too high. So a change in the barrier for electrons between insulators was no better than predicting none.", "caveats": ["By our own rule, a cell is partly crystallised if its cations' strongest Bragg peak is over half a perfect crystal's. Glassy ones have 0.15 to 0.4 of it, and some lie between.", "The hybrid's gaps of these glasses can miss those of real films by about 2 eV either way. Silica's is 9.9 eV against a measured 8.9 (Afanas'ev and Stesmans, 2000), and MgO's barriers on GaN are 2.3 eV for holes and 0.1 for electrons, against a measured 1.2 and 2.8 (Supardan and colleagues, 2019)."], "quench_ps": 14.1, "partly_crystallised": false, "density_g_cm3": 3.633, "optical_permittivity_zz": 2.973, "gap_ev": {"r2scan": 3.315, "hse06": 4.434, "dielectric_dependent_pbe0": 6.069, "dielectric_dependent_pbe0_with_vibrations": 5.663}, "cations": {"Al": {"anions_around": 4.682, "median_bond_angstrom": 1.829}, "Sn": {"anions_around": 5.6, "median_bond_angstrom": 2.046}}, "largest_force_left_ev_angstrom": 0.049, "structure_from_learned_potential": {"lattice_angstrom": [[11.118, 0.0, 0.0], [0.0, 11.118, 0.0], [0.0, 0.0, 11.118]], "sites_fractional": [["O", 0.825, 0.9549, 0.6127], ["O", 0.8577, 0.9541, 0.9748], ["Sn", 0.5552, 0.1004, 0.3107], ["O", 0.2277, 0.4867, 0.9758], ["Al", 0.8024, 0.7408, 0.2693], ["O", 0.4961, 0.1305, 0.1426], ["O", 0.4156, 0.4993, 0.2069], ["Al", 0.9496, 0.2445, 0.0786], ["Al", 0.1418, 0.3562, 0.7868], ["O", 0.9225, 0.5276, 0.0019], ["O", 0.2012, 0.2142, 0.8559], ["O", 0.1024, 0.7801, 0.7807], ["Al", 0.5454, 0.5899, 0.2516], ["Al", 0.8219, 0.6683, 0.5318], ["O", 0.8978, 0.6642, 0.8], ["Al", 0.3669, 0.2554, 0.8895], ["O", 0.0475, 0.7545, 0.348], ["Sn", 0.8101, 0.4727, 0.1511], ["O", 0.6005, 0.4739, 0.6368], ["Al", 0.0786, 0.2207, 0.5248], ["O", 0.0445, 0.4925, 0.3951], ["O", 0.7931, 0.5424, 0.4423], ["O", 0.7265, 0.1248, 0.3726], ["Al", 0.9049, 0.6786, 0.9577], ["O", 0.3525, 0.8992, 0.642], ["O", 0.0245, 0.7513, 0.0313], ["Al", 0.3141, 0.3482, 0.6175], ["O", 0.2621, 0.3494, 0.2813], ["O", 0.614, 0.9274, 0.3083], ["O", 0.844, 0.868, 0.1936], ["O", 0.7024, 0.4923, 0.8902], ["Al", 0.4556, 0.7379, 0.9165], ["Al", 0.3621, 0.2277, 0.1923], ["O", 0.8239, 0.3273, 0.0303], ["O", 0.0557, 0.3431, 0.1364], ["O", 0.3036, 0.6967, 0.8961], ["Al", 0.7184, 0.878, 0.9727], ["Al", 0.4681, 0.8833, 0.5311], ["O", 0.2475, 0.8947, 0.3639], ["O", 0.9961, 0.1333, 0.9758], ["Al", 0.9709, 0.0088, 0.6276], ["O", 0.4601, 0.2588, 0.3251], ["Al", 0.1966, 0.8514, 0.6622], ["O", 0.5256, 0.7054, 0.0525], ["O", 0.9519, 0.1686, 0.6092], ["O", 0.1517, 0.3209, 0.6244], ["Al", 0.541, 0.6305, 0.6597], ["O", 0.6112, 0.9308, 0.0682], ["Al", 0.3625, 0.4623, 0.062], ["O", 0.5283, 0.0387, 0.7359], ["Al", 0.4703, 0.0072, 0.0321], ["O", 0.1562, 0.9732, 0.0227], ["Al", 0.8943, 0.0651, 0.8693], ["Al", 0.5426, 0.8235, 0.186], ["O", 0.4475, 0.7258, 0.2798], ["O", 0.8307, 0.3617, 0.2826], ["O", 0.9284, 0.0155, 0.405], ["O", 0.7537, 0.7201, 0.9685], ["O", 0.4441, 0.8897, 0.9071], ["O", 0.8116, 0.7811, 0.4229], ["O", 0.6566, 0.7062, 0.2397], ["Al", 0.0584, 0.6949, 0.1909], ["Al", 0.8545, 0.4092, 0.8923], ["O", 0.2783, 0.0996, 0.2398], ["O", 0.571, 0.6789, 0.8165], ["O", 0.191, 0.6968, 0.5888], ["Al", 0.3302, 0.6185, 0.5424], ["Al", 0.8999, 0.4129, 0.4192], ["O", 0.385, 0.588, 0.6963], ["O", 0.3118, 0.381, 0.7809], ["O", 0.8951, 0.6281, 0.2075], ["Al", 0.0454, 0.6464, 0.7153], ["Sn", 0.7514, 0.9492, 0.4414], ["O", 0.0801, 0.9107, 0.5628], ["Al", 0.1382, 0.0729, 0.8823], ["Al", 0.289, 0.0524, 0.3943], ["Al", 0.8817, 0.166, 0.3427], ["O", 0.396, 0.2202, 0.6041], ["O", 0.2504, 0.6317, 0.3914], ["O", 0.2306, 0.9575, 0.8079], ["O", 0.0851, 0.968, 0.239], ["Sn", 0.1782, 0.812, 0.9415], ["O", 0.781, 0.1139, 0.7813], ["O", 0.5585, 0.4844, 0.382], ["Al", 0.3919, 0.9824, 0.7914], ["Al", 0.0803, 0.4614, 0.0257], ["O", 0.2063, 0.7758, 0.1614], ["Al", 0.5252, 0.185, 0.6791], ["Al", 0.6842, 0.9993, 0.6971], ["O", 0.0167, 0.0216, 0.7823], ["O", 0.1698, 0.1074, 0.4732], ["O", 0.7927, 0.3465, 0.7584], ["Al", 0.6, 0.5759, 0.9839], ["O", 0.9017, 0.1405, 0.1872], ["O", 0.1156, 0.549, 0.1668], ["O", 0.6399, 0.5074, 0.1263], ["O", 0.3937, 0.9146, 0.1424], ["O", 0.5282, 0.2876, 0.8063], ["O", 0.6621, 0.166, 0.6064], ["O", 0.7078, 0.8799, 0.8119], ["O", 0.9927, 0.2709, 0.4005], ["Al", 0.4041, 0.4114, 0.3524], ["Al", 0.0954, 0.6414, 0.456], ["Al", 0.301, 0.541, 0.8293], ["O", 0.7922, 0.3396, 0.5209], ["Al", 0.2379, 0.9503, 0.1783], ["O", 0.0159, 0.3701, 0.8888], ["O", 0.3967, 0.1005, 0.9174], ["O", 0.3618, 0.3037, 0.0475], ["O", 0.1388, 0.5277, 0.7656], ["O", 0.4674, 0.7156, 0.5349], ["O", 0.7081, 0.6807, 0.6395], ["O", 0.618, 0.9177, 0.5623], ["Al", 0.734, 0.7219, 0.7912], ["Al", 0.6712, 0.4481, 0.4918], ["O", 0.4523, 0.5163, 0.9409], ["O", 0.3463, 0.4543, 0.5026], ["Al", 0.1226, 0.4217, 0.268], ["Al", 0.6384, 0.3979, 0.7762], ["Al", 0.2955, 0.7485, 0.2956], ["Al", 0.0702, 0.9169, 0.3946], ["Sn", 0.9551, 0.9803, 0.1235], ["Al", 0.8023, 0.2289, 0.648], ["O", 0.9733, 0.6437, 0.5721], ["O", 0.438, 0.0198, 0.4355]]}, "structure_after_r2scan": {"lattice_angstrom": [[11.036, 0.037, -0.093], [0.037, 11.339, -0.045], [-0.093, -0.045, 10.947]], "sites_fractional": [["O", 0.8237, 0.9562, 0.6141], ["O", 0.859, 0.9578, 0.9712], ["Sn", 0.555, 0.1006, 0.3181], ["O", 0.2281, 0.4828, 0.9764], ["Al", 0.805, 0.7454, 0.2638], ["O", 0.4954, 0.1266, 0.1469], ["O", 0.4153, 0.5023, 0.2073], ["Al", 0.9459, 0.2458, 0.086], ["Al", 0.1432, 0.359, 0.7873], ["O", 0.9236, 0.5272, 0.9979], ["O", 0.2016, 0.2141, 0.8539], ["O", 0.1035, 0.7806, 0.7846], ["Al", 0.5453, 0.5943, 0.251], ["Al", 0.8209, 0.666, 0.5296], ["O", 0.8983, 0.6664, 0.796], ["Al", 0.3678, 0.2532, 0.8884], ["O", 0.0499, 0.7523, 0.346], ["Sn", 0.81, 0.4792, 0.1464], ["O", 0.601, 0.4739, 0.638], ["Al", 0.0765, 0.2213, 0.5286], ["O", 0.0469, 0.4891, 0.3962], ["O", 0.7945, 0.5397, 0.4429], ["O", 0.7313, 0.1163, 0.3733], ["Al", 0.9071, 0.6759, 0.9555], ["O", 0.3505, 0.8973, 0.6417], ["O", 0.0256, 0.75, 0.0296], ["Al", 0.3119, 0.3507, 0.6155], ["O", 0.2663, 0.3495, 0.2798], ["O", 0.6103, 0.9281, 0.3098], ["O", 0.8457, 0.8731, 0.1922], ["O", 0.7019, 0.4913, 0.8902], ["Al", 0.4564, 0.7436, 0.9138], ["Al", 0.3634, 0.2272, 0.1957], ["O", 0.8241, 0.3305, 0.0295], ["O", 0.0578, 0.3433, 0.1359], ["O", 0.305, 0.6964, 0.9005], ["Al", 0.7224, 0.8783, 0.9747], ["Al", 0.4661, 0.8798, 0.5312], ["O", 0.2515, 0.8953, 0.3668], ["O", 0.9934, 0.1377, 0.9771], ["Al", 0.9712, 0.0099, 0.6187], ["O", 0.467, 0.2615, 0.3274], ["Al", 0.196, 0.8493, 0.6663], ["O", 0.5251, 0.7063, 0.0512], ["O", 0.9468, 0.1678, 0.6064], ["O", 0.1483, 0.3256, 0.6228], ["Al", 0.5421, 0.628, 0.6595], ["O", 0.6117, 0.9287, 0.0689], ["Al", 0.3648, 0.4577, 0.0621], ["O", 0.5251, 0.0408, 0.7307], ["Al", 0.4712, 0.0072, 0.0328], ["O", 0.1499, 0.9743, 0.025], ["Al", 0.8928, 0.069, 0.8665], ["Al", 0.5425, 0.8234, 0.1855], ["O", 0.4472, 0.7283, 0.2787], ["O", 0.8356, 0.3699, 0.2748], ["O", 0.9329, 0.0085, 0.4137], ["O", 0.7576, 0.7235, 0.9681], ["O", 0.4456, 0.8917, 0.9036], ["O", 0.8142, 0.7793, 0.4218], ["O", 0.6572, 0.7096, 0.2414], ["Al", 0.0592, 0.6928, 0.1876], ["Al", 0.8545, 0.4068, 0.8898], ["O", 0.2792, 0.101, 0.2467], ["O", 0.5724, 0.6773, 0.8186], ["O", 0.1898, 0.6951, 0.5922], ["Al", 0.3293, 0.6179, 0.5439], ["Al", 0.9007, 0.4101, 0.4171], ["O", 0.3864, 0.5869, 0.6983], ["O", 0.3118, 0.381, 0.7808], ["O", 0.8952, 0.6336, 0.2014], ["Al", 0.0495, 0.6485, 0.7143], ["Sn", 0.7496, 0.9427, 0.442], ["O", 0.0813, 0.9063, 0.5638], ["Al", 0.1375, 0.0752, 0.8803], ["Al", 0.2875, 0.0537, 0.4037], ["Al", 0.8876, 0.153, 0.3511], ["O", 0.3889, 0.2216, 0.5998], ["O", 0.2505, 0.6333, 0.391], ["O", 0.2297, 0.9579, 0.8103], ["O", 0.0864, 0.968, 0.2439], ["Sn", 0.181, 0.813, 0.9483], ["O", 0.7733, 0.1129, 0.7796], ["O", 0.559, 0.4887, 0.3827], ["Al", 0.3905, 0.9845, 0.7894], ["Al", 0.0799, 0.4586, 0.0241], ["O", 0.2062, 0.7777, 0.1607], ["Al", 0.5211, 0.1841, 0.6733], ["Al", 0.6817, 0.9959, 0.6988], ["O", 0.0154, 0.0265, 0.7784], ["O", 0.168, 0.1066, 0.484], ["O", 0.788, 0.3411, 0.7582], ["Al", 0.5962, 0.5769, 0.9796], ["O", 0.9039, 0.1385, 0.1918], ["O", 0.1153, 0.5483, 0.1667], ["O", 0.6382, 0.5138, 0.1257], ["O", 0.3911, 0.9159, 0.1393], ["O", 0.5258, 0.2844, 0.8046], ["O", 0.6553, 0.1698, 0.5965], ["O", 0.7042, 0.8785, 0.8118], ["O", 0.9903, 0.267, 0.4004], ["Al", 0.4084, 0.4136, 0.352], ["Al", 0.0947, 0.6387, 0.4552], ["Al", 0.3036, 0.5401, 0.832], ["O", 0.7913, 0.3392, 0.5176], ["Al", 0.2392, 0.9533, 0.1834], ["O", 0.0162, 0.3713, 0.8844], ["O", 0.3975, 0.1002, 0.9174], ["O", 0.3659, 0.3019, 0.049], ["O", 0.1404, 0.5296, 0.7662], ["O", 0.4645, 0.7152, 0.5369], ["O", 0.7056, 0.6803, 0.6368], ["O", 0.617, 0.9124, 0.5637], ["Al", 0.7347, 0.7245, 0.7899], ["Al", 0.6731, 0.4486, 0.4925], ["O", 0.4513, 0.5119, 0.9393], ["O", 0.3455, 0.4558, 0.5023], ["Al", 0.1262, 0.4231, 0.2672], ["Al", 0.6345, 0.3952, 0.7776], ["Al", 0.2953, 0.7493, 0.2979], ["Al", 0.0714, 0.9087, 0.396], ["Sn", 0.9588, 0.983, 0.1214], ["Al", 0.7965, 0.2276, 0.6436], ["O", 0.9739, 0.6437, 0.5696], ["O", 0.4388, 0.0214, 0.4417]]}, "run_times": ["r²SCAN and HSE06 on the channel's crystal in our DFT code (4 atoms): 11 s on 16 vCPUs (Intel Xeon).", "melt and quench of the insulator on the channel with PET-MAD, 10 runs (307 atoms): 1,553 to 4,521 s each on 16 vCPUs (AMD EPYC).", "r²SCAN relaxation of the stack in our DFT code, 10 runs (397 atoms): 429 to 1,533 s each on 16 vCPUs (AMD EPYC, Intel Xeon).", "melt, quench and vibrations of the glass with PET-MAD, on its energy's gradient, 6 runs (125 atoms): 2,498 to 5,514 s each on 4 vCPUs (AMD EPYC, Intel Xeon).", "r²SCAN relaxation of the glass in our DFT code, 6 runs (125 atoms): 71 to 887 s each on 16 vCPUs (AMD EPYC, Intel Xeon).", "levels of the glass in our DFT code, once with HSE06 and twice with dielectric-dependent PBE0, 6 runs (125 atoms): 195 to 324 s each on 16 vCPUs (AMD EPYC)."]}